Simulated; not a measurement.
{"formula": "CsYMgSe3", "space_group": "P2_1/m", "property": "refractive index and optical absorption", "method": {"name": "r²SCAN+rVV10 by independent particles, moved to HSE06's gap, without excitons, local fields, phonons or spin–orbit coupling", "program": "dft", "known_error": "In our tests on 54 crystals with direct gaps over 1.2 eV, it missed the refractive index measured below the gap by 3% on average, while Abbe numbers were about a quarter too high, and absorption near the edge was often only half the measured."}, "notes": ["The onsets share the error of HSE06's gap. In our tests on 150 semiconductors to which it gave 1 to 4 eV, HSE06 missed the measured gap by 0.3 eV on average, and was up to about 1 eV too narrow in ionic ones.", "The remaining notes are on the crystal's structure and ground state.", "The gap in r²SCAN+rVV10 is typically 20 to 30% too narrow, by our tests."], "caution": "Some of these results are doubtful; see the notes after them.", "values": {"refractive_index_at_long_wavelengths": 2.14, "electronic_permittivity": 4.58, "refractive_index_at_589_nm": 2.25, "refractive_index_at_589_nm_by_polarisation": {"at 31° from c": 2.18, "at 52° from a": 2.28, "along b": 2.28}, "birefringence_at_long_wavelengths": 0.084, "birefringence_at_589_nm": 0.109, "abbe_number": 14, "onset_of_direct_absorption_at_1_per_μm_eV": 3.66, "onset_above_band_gap_eV": 0.46, "onset_of_direct_absorption_at_10_per_μm_eV": 3.91, "direct_absorption_at_589_nm_per_μm": 0, "efficiency_of_an_ideal_solar_cell_0.5_μm_thick_by_direct_absorption_percent": 0.6}, "structure": {"cell": {"a": 9.5, "b": 4.25, "c": 10.248, "beta": 110.24}, "sites": [["Cs", "2e", 0.2201, 0.25, 0.2451], ["Y", "2e", 0.6689, 0.25, 0.1305], ["Mg", "2e", 0.0841, 0.25, 0.6134], ["Se", "2e", 0.1231, 0.25, 0.8679], ["Se", "2e", 0.5214, 0.25, 0.8428], ["Se", "2e", 0.8024, 0.25, 0.4509]], "relaxed_in": "r²SCAN+rVV10", "starting_structure": "a calculated one from the Alexandria database"}, "ground_state": {"method": "r²SCAN+rVV10", "program": "dft", "energy_above_hull_meV_per_atom": 32, "magnetic_order": "none"}, "notes_on_the_results": {"notes": ["Every transition is moved up by 0.50 eV, which makes the least direct gap 3.20 eV, as in HSE06. That is also its band gap.", "The transition across r²SCAN+rVV10's least direct gap, at Γ, is forbidden or nearly so: its Kane energy 2|p|²/m is under 0.01 eV. The first transition at that point whose mean Kane energy is 1 eV or more lies 0.48 eV higher.", "Direct absorption that is under 1 per μm, but can still matter in a thick piece, begins at the least direct gap of 3.20 eV.", "Some polarisation reaches 1 per μm at 3.65 eV, and at 3.94 eV all of them do, a spread of 0.29 eV. The first polarisation lies along b and the last nearly perpendicular to the ab plane, 90° apart.", "Up to 10 eV, the mean ε₂, smoothed by 0.1 eV, has peaks of 6.3 at 4.3 eV and 8.2 at 6.5 eV.", "Spin–orbit coupling, which is left out, narrows the band gap by 0.09 eV, and may move the onsets by as much.", "The remaining notes are on the crystal's structure and ground state.", "Another structure of this formula, one from OQMD in space group Cmcm, lies 20 meV per atom below the crystal."]}, "run_times": {"this_property": ["HSE06 single point with band energies (12 atoms, 30 k-points, bands at 7 k-points): 35 s on 16 vCPUs (Intel Xeon).", "r²SCAN+rVV10 single point with independent-particle optics (12 atoms, 48 k-points, 156 bands, k·p interpolation between the k-points): 2.8 min on 4 vCPUs (Intel Xeon).", "r²SCAN+rVV10 single point with independent-particle optics (12 atoms, 48 k-points, 1 k-point for the optics, 38 empty bands): 71 s on 4 vCPUs (Intel Xeon).", "Together these used 25 vCPU-minutes."]}}